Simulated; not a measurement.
{"formula": "CuAgAu2", "space_group": "P4/mmm", "property": "Bader charges", "method": {"name": "r²SCAN, with Bader's analysis of the density", "program": "our DFT code", "known_error": "In our tests on over 100 crystals, our DFT code's and VASP's mean charges of an element differed by 0.01 e in the median, and by about 0.3 e at most, in perchlorates, where our DFT code's match a calculation with all the electrons."}, "notes": ["A Bader charge is not an oxidation state: in a salt it's usually smaller, and in an alloy it also counts how the atoms share the space.", "Our own script averages the atoms' charges, and gives any maximum of the density on a bond between two like atoms of a non-metal or metalloid to those atoms.", "Electrons between the atoms, as in an electride, count as an atom's unless the density has a maximum there.", "The values leave out spin–orbit coupling."], "structure": {"cell": {"a": 2.892, "c": 7.627}, "sites": [["Cu", "1a", 0, 0, 0], ["Ag", "1b", 0, 0, 0.5], ["Au", "2h", 0.5, 0.5, 0.2261]], "relaxed_in": "r²SCAN", "starting_structure": "a calculated one from the Alexandria database"}, "values": {"mean_charges_e": {"Cu": 0.38, "Ag": 0.21, "Au": -0.29}, "mean_basin_volumes_Å3": {"Cu": 10.9, "Ag": 15.9, "Au": 18.5}}, "ground_state": {"method": "r²SCAN", "program": "our DFT code", "energy_above_hull_meV_per_atom": 0, "magnetic_order": "none"}, "notes_on_the_results": {"notes": ["The remaining notes are on the crystal's structure and ground state.", "The crystal's relaxation began in space group Pmmm with 4 atoms in the primitive cell, and ended within 0.03 Å of the higher symmetry of space group P4/mmm."]}, "run_times": {"this_property": ["Our DFT code, r²SCAN single point with Bader charges (4 atoms, 3,072 k-points): 20 s on 4 vCPUs (AMD EPYC)."]}}